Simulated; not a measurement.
{"formula": "SnAs3", "space_group": "R-3m", "property": "Bader charges", "method": {"name": "r²SCAN, with Bader's analysis of the density", "program": "our DFT code", "known_error": "In our tests on over 100 crystals, our DFT code's and VASP's mean charges of an element differed by 0.01 e in the median, and by about 0.3 e at most, in perchlorates, where our DFT code's match a calculation with all the electrons."}, "notes": ["A Bader charge is not an oxidation state: in a salt it's usually smaller, and in an alloy it also counts how the atoms share the space.", "Our own script averages the atoms' charges, and gives any maximum of the density on a bond between two like atoms of a non-metal or metalloid to those atoms.", "Electrons between the atoms, as in an electride, count as an atom's unless the density has a maximum there.", "The values leave out spin–orbit coupling."], "values": {"mean_charges_e": {"Sn": 0.69, "As": -0.23}, "mean_basin_volumes_Å3": {"Sn": 23.8, "As": 24.6}}, "structure": {"cell": {"a": 7.815, "c": 11.076}, "sites": [["Sn", "6c", 0, 0, 0.2415], ["As", "18h", 0.1579, 0.8421, 0.5548]], "relaxed_in": "r²SCAN", "starting_structure": "a calculated one, made by putting other elements into a structure from the Materials Project or the Crystallography Open Database and relaxing it with the learned potential PET-OMat"}, "ground_state": {"method": "r²SCAN", "program": "our DFT code", "energy_above_hull_meV_per_atom": 0, "magnetic_order": "none"}, "run_times": {"this_property": ["Our DFT code, r²SCAN single point with Bader charges (8 atoms, 500 k-points): 20 s on 4 vCPUs (AMD EPYC)."]}}